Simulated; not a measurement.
{"formula": "Yb3AuIn3Ge2", "space_group": "P-62m", "property": "Mössbauer parameters", "of": {"nucleus": "197Au"}, "method": {"name": "r²SCAN", "program": "dft", "known_error": "Those of linear gold(I) were 11 to 38% too small, and those of square-planar gold(III) up to 1.9 mm/s off, most of all where the measured one is near zero."}, "notes": ["Spin–orbit coupling is left out, which can move the gradients at and beside Yb, Au and In. In our tests it moved some heavy elements' by next to nothing, and Bi's in Bi₂Se₃ by over half.", "The line was fitted to shifts from −1.47 to +2.45 mm/s, so one outside that range may be further off.", "The remaining notes are on the crystal's structure and ground state.", "r²SCAN binds trivalent Yb too weakly, by about 0.6 eV for each Yb atom beyond its usual error, and divalent YbCl₂ by 0.4, in our tests against measurement. It also puts Yb's filled 4f levels too high, which narrows the gap of a compound of divalent Yb or closes it."], "caution": "The crystal's structure or ground state is in some doubt; see the notes after the results.", "values": {"sites": {"Au": {"isomer_shift_mm_per_s": null, "quadrupole_splitting_mm_per_s": -0.21, "Vzz_1e21_V_per_m2": -1.99, "asymmetry": 0, "Vzz_axis": "along c"}}}, "structure": {"cell": {"a": 7.343, "c": 4.396}, "sites": [["Yb", "3f", 0.4174, 0, 0], ["Au", "1a", 0, 0, 0], ["In", "3g", 0.7503, 0, 0.5], ["Ge", "2d", "1/3", "2/3", 0.5]], "relaxed_in": "r²SCAN", "starting_structure": "a measured one from the Crystallography Open Database"}, "ground_state": {"method": "r²SCAN", "program": "dft", "energy_above_hull_meV_per_atom": 0, "magnetic_order": "none"}, "notes_on_the_results": {"notes": ["The parameters are for atoms at rest. Velocities are for the γ ray of 77.3 keV. The splitting has the sign of eQVzz, for the ground level's tabulated quadrupole moment Q of +547 mb (Stone, IAEA, INDC(NDS)-0833, 2021).", "At Au the isomer shift comes out as +3.71 mm/s.", "By Löwdin's projections in the DFT code, Au's d orbitals hold 9.55 electrons, and dxy + dx²−y² − (dxz + dyz)/2 − dz² is +0.04, with z along the axis of Vzz. These counts move charge from anions to cations, so they compare only between sites with like neighbours, and to about 0.03 electron. A positive imbalance makes Vzz more positive, but uneven p orbitals, which aren't counted, often outweigh it.", "The isomer shift is against a source in Pt, from the density at the nucleus by a straight line that is fitted to the measured shifts of 12 sites. It misses those by nearly a fifth of their range, so the shift isn't given as a value.", "The remaining notes are on the crystal's structure and ground state.", "Spin–orbit coupling takes the ground state's density of states at the Fermi level from 0.39 to 0.94 per eV per atom. So large a change may come from a sharp peak, and is then unreliable."]}, "run_times": {"this_property": ["r²SCAN single point with electric field gradients (9 atoms, 2,299 k-points): 2.6 min on 4 vCPUs (Intel Xeon).", "r²SCAN single point with electric field gradients on a coarser k-mesh as a check (9 atoms, 1,215 k-points): 42 s on 4 vCPUs (Intel Xeon).", "r²SCAN single point (9 atoms, 539 k-points): 55 s on 4 vCPUs (AMD EPYC).", "Together these used 17 vCPU-minutes."]}}